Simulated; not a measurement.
{"title": "A matched pair for the selective deposition of HfO₂: Hf(NEtMe)₄, with no inhibitor, on Cu(111) and on HfO₂", "precursor": "Hf(NEtMe)₄ [tetrakis(ethylmethylamido)hafnium]", "series": ["Selective deposition: each precursor, with no inhibitor, on two surfaces. The first is bare Cu(111), and the second is amorphous HfO₂ with 6.7 OH per nm²", "Selective deposition: Hf(NEtMe)₄ [tetrakis(ethylmethylamido)hafnium], with no inhibitor, on two surfaces. The first is bare Cu(111), and the second is each member in turn"], "method": "Plane-wave PAW DFT, on periodic slabs. Learned potentials quenched any glass and proposed the poses and paths, and r²SCAN+rVV10 refined the lowest, so it gives the structures, bond lengths and charges. The other functionals' energies are single points on those structures, with hybrids only where the slab has a gap. A lower pose or path may exist, and only a few sorts of first reaction were searched.", "known_errors": "Such calculations failed our test of whether they predict a measured selectivity. A kinetic rule, which we fixed beforehand, turned their energies into a call of growth on one surface, on the other, or with no selectivity. It was right for 22 of 50 published cases (44%), where always saying “no selectivity” is right for 25. Of the 25 selective cases it got 6 and had 3 backwards, and it called 9 of the other 25 selective. Where all the functionals agreed it was right for 19 of 38. On 24 further cases it got 11, as does that same guess. This tests the slabs, the energies and that rule together, and says nothing of any one energy's accuracy. The simpler comparisons of rates that are given here weren't tested themselves, and neither they nor the methods' agreement should be read as a forecast of whether or where a film grows. Each surface is one small, ideal patch, which is taken to stay as it is. A rate is that of the most reactive site that was found, however scarce, so a face with few such sites can seem as reactive as one with many. Steps, grain boundaries, dirt, later reactions, the precursor's decomposition in the gas and the growth of nuclei are left out, so a ratio of first steps' rates isn't a film's selectivity. This method's transition states missed our check against measurements: r²SCAN+rVV10 put 18 of 19, mostly of small molecules on silicon and metals, lower against the gas than experiments do, and was off by 0.38 eV on average (76% of their mean size, or 3.7 decades in a rate at 250 °C), and rev-vdW-DF2 by 0.30 eV (59%). A second check judged r²SCAN+rVV10's mean errors by pass marks that we fixed beforehand. Its measurements are mostly of small molecules, and its desorptions mostly of weakly bound ones, near 200 K. The 55 free-energy barriers to desorption from metals were 22% off, mostly too high, which passes, but is no better than guessing one value for all (rev-vdW-DF2 was 30% off, mostly too low, and misses). Without Au and Ag r²SCAN+rVV10's error is 32%, which would miss. The 31 on bare oxides and graphite were 18% off, which passes (rev-vdW-DF2 was 29% off, and misses). The 20 prefactors of desorption were 1.5 decades off, mostly too high, which only just passes, but is no better than guessing one value for all. The 16 free-energy barriers to a first reaction on metals were 26% off, mostly too low, which misses (rev-vdW-DF2 was 26% off, mostly too low, and misses). The 14 free-energy barriers to a layer's decomposition on metals were 51% off, mostly too high, which misses, and is no better than guessing one value for all (rev-vdW-DF2 was 50% off, and misses). The worst was four times too high, in a perfect layer that left its fragments no free site, and 3 more layers gave no value. The 10 chances that a precursor reacts at a collision were 4.2 decades off, too high in 8, which misses, and is no better than guessing one value for all (rev-vdW-DF2 was 4.0 decades off, too high in 8, and misses). About half of those references are our estimates from the dose that saturates a face, whereas the calculation is for its best site. The 12 chances that H₂ or CH₄ reacts at a collision with a metal were 1.6 decades off, too high in 12, which passes (rev-vdW-DF2 was 1.0 decades off, too high in 10, and passes). The 43 full layers' densities were 27% off, which misses. On metals the outcome was right for 42 of 43 molecules that react on heating, and 18 of 27 that leave whole, which misses. Another 5 of its slowest cases hadn't ended. No rate was checked for a precursor of Mo, Ru or Hf, on a native oxide, or for any precursor on a layer.", "definitions": "Energies are electronic ones, in eV, with no zero-point term. A binding energy, a top and a reaction energy count from the surface and the molecule apart, and are negative where they lie lower. A reaction's top is its highest saddle, or what stands in for one, and its products may lie higher still. Its barrier is that top above the whole molecule's bound state, as it's given. No barrier was searched between that state and the gas or a path's start, so the desorption barrier is taken as the binding's size. A reaction's values are those of the site where its path was followed, and its product may lie lower at another. A table of the fastest reaction's rates takes each method's own fastest at each temperature. A star marks what is bound to the surface, and ·H a molecule or ligand that has taken up a hydrogen.", "rates": {"about": "Rates are by transition-state theory, from each named method's energies on r²SCAN+rVV10's structures, with a value for each temperature. The spread is the range of the methods' logarithms. rev-vdW-DF2 and optB88-vdW are close kin, so their agreement shows little. Gases are ideal, with their translation, rigid rotation, symmetry number and spin. Calculated vibrations are r²SCAN+rVV10's harmonic ones, of the whole molecule and of the surface's light atoms that it engages. A small imaginary one counts as real, and any under 50 cm⁻¹ is raised to that. Estimated vibrations come from a rule of ours, which turns a gas's rigid motions into soft vibrations and is fitted to calculated ones, so their prefactors are only typical ones. On 919 calculated states, most of them outside that fit, it misses the free energy's thermal part by 12% on average (about 13-fold in a rate at 280 °C), and by far more with bulky ligands, so it's shifted to match a like calculated state where there is one. Every site is taken to cover 0.2 nm², to match the calculated one, to ignore its neighbours and to trap each molecule that strikes it while it's empty. Desorption follows from that by detailed balance. “At once” marks a constant over kT/h, about 10¹³ s⁻¹, where this theory fails and no spread is given. A reaction's rate is how fast an unreacted site is converted for good, if that were its only reaction. A product can fall back until its by-product leaves, or until a further step uses it up, which is assumed to take a second. Only the time that a site spends unreacted is counted, so a rate can exceed that step's. An H atom that splits off an arriving molecule on a metal is assumed not to return. The rate includes the wait for a molecule, so it can't exceed the collisions, and methods that all reach that limit may still differ on the barrier. Tunnelling, other conformers and a weakly bound molecule's free gliding are left out, so the spread isn't the whole error. These are single steps on an ideal face, and not rates of growth.", "celsius": [150, 250, 350], "pressures_Pa": {"precursor": 10}}, "surfaces": {"Cu(111)": {"is": "bare Cu(111)", "work_function_eV": {"r²SCAN+rVV10": 4.94}}, "HfO₂": {"is": "amorphous HfO₂ with 6.7 OH per nm²", "note": "This is one patch of 1.2 nm² of one glass, whose sites differ from each other and from other patches'.", "slab's_band_edges_from_the_vacuum_eV": {"r²SCAN+rVV10": {"highest_filled": -5.69, "lowest_empty": -1.4}, "HSE06-D3(BJ)": {"highest_filled": -6.39, "lowest_empty": -1.07}}}}, "precursor_on_the_clean_surfaces": {"Cu(111)": {"cell": "1.48 nm², 108 atoms before the gas, 3×3 k-points and 510 eV", "whole_molecule": {"held_by": "3 bonds between its Hf and the face's Cu and 2 bonds between its N and the face's Cu", "shortest_distances_Å": {"its Hf to the face's Cu": 3.02, "its N to the face's Cu": 2.22}, "its_most_stretched_bond": "Hf–N, by 4%", "bader_charge_of_the_bound_molecule_e": 0.11, "binding_energy_eV": {"r²SCAN+rVV10": -1.93, "rev-vdW-DF2": -1.32, "optB88-vdW": -1.54, "spread": "0.61 eV (32%)"}, "vibrations": "calculated", "desorption": {"log10_prefactor_per_second_at_250_C": 21.7, "log10_rate_constant_per_second": {"r²SCAN+rVV10": [-0.3, 3.9, 6.7], "rev-vdW-DF2": [6.9, 9.7, 11.6], "optB88-vdW": [4.3, 7.7, 9.9], "spread": [7.2, 5.8, 4.9]}}}, "fastest_reaction_by_r²SCAN+rVV10_at_250_C": {"equation": "Hf(NEtMe)₄ → C₁₂H₃₁HfN₄* + H*, by C–H scission", "doubts": ["Some of these results are doubtful; see the notes after them."], "sort": "scission of one of its C–H bonds", "lengths_at_its_top_Å": {"C–H, parting": 1.64}, "bader_charge_of_the_gas's_atoms_at_its_end_e": 0.3, "barrier_eV": {"r²SCAN+rVV10": 0.6, "rev-vdW-DF2": 0.56, "optB88-vdW": 0.61, "spread": "0.05 eV (8%)"}, "top_eV": {"r²SCAN+rVV10": -1.33, "rev-vdW-DF2": -0.76, "optB88-vdW": -0.93, "spread": "0.57 eV (43%)"}, "vibrations": "calculated and estimated", "log10_prefactor_per_second_at_250_C": 13.6, "notes_on_the_results": {"doubts": ["By r²SCAN+rVV10 at 250 °C its H could return within a second, so its rate holds only if that H is carried off."]}}, "log10_rate_of_the_fastest_reaction_per_site_per_second": {"r²SCAN+rVV10": [4.1, 4.1, 4.0], "rev-vdW-DF2": [4.1, 3.6, 2.6], "optB88-vdW": [4.1, 4.0, 3.7], "spread": [0.0, 0.5, 1.4]}, "other_reactions": [{"equation": "Hf(NEtMe)₄ → Hf(NEtMe)₃* + NEtMe*", "doubts": ["Some of these results are doubtful; see the notes after them."], "r²SCAN+rVV10": {"top_eV": -1.52}, "notes_on_the_results": {"doubts": ["At 250 °C its product mostly falls back.", "Its reaction energy is that of a lower form of the product, to which no way was calculated."]}}]}, "HfO₂": {"cell": "1.19 nm², 105 atoms before the gas, 1×1 k-points and 540 eV", "doubts": ["Some of these results are doubtful; see the notes after them."], "whole_molecule": {"held_by": "1 bond between its Hf and the face's O, 1 bond between its N and the face's Hf and 1 hydrogen bond between its N and the face's H", "shortest_distances_Å": {"its Hf to the face's O": 2.15, "its N to the face's Hf": 2.41, "its N to the face's H": 1.9}, "its_most_stretched_bond": "Hf–N, by 13%", "bader_charge_of_the_bound_molecule_e": 0.06, "binding_energy_eV": {"r²SCAN+rVV10": -2.19, "rev-vdW-DF2": -1.8, "optB88-vdW": -2.23, "HSE06-D3(BJ)": -2.26, "ωB97M-V": -2.36, "spread": "0.56 eV (26%)"}, "vibrations": "calculated", "desorption": {"log10_prefactor_per_second_at_250_C": 23.3, "log10_rate_constant_per_second": {"r²SCAN+rVV10": [-1.6, 3.2, 6.4], "rev-vdW-DF2": [3.2, 7.0, 9.6], "optB88-vdW": [-2.0, 2.9, 6.1], "HSE06-D3(BJ)": [-2.3, 2.6, 5.9], "ωB97M-V": [-3.5, 1.6, 5.1], "spread": [6.7, 5.4, 4.5]}}}, "fastest_reaction_by_r²SCAN+rVV10_at_250_C": {"equation": "O–H* + Hf(NEtMe)₄ → O–Hf(NEtMe)₃* + HNEtMe", "doubts": ["Some of these results are doubtful; see the notes after them."], "sort": "exchange of its NEtMe with the face's O–H", "lengths_at_its_top_Å": {"O–H, parting": 1.12, "H–N, forming": 1.46, "Hf–O, forming": 2.67}, "barrier_eV": {"r²SCAN+rVV10": 0.04, "rev-vdW-DF2": 0.04, "optB88-vdW": 0.05, "HSE06-D3(BJ)": 0.07, "ωB97M-V": 0.11, "spread": "0.07 eV"}, "top_eV": {"r²SCAN+rVV10": -2.16, "rev-vdW-DF2": -1.76, "optB88-vdW": -2.18, "HSE06-D3(BJ)": -2.19, "ωB97M-V": -2.25, "spread": "0.49 eV (23%)"}, "reaction_energy_with_the_by_product_in_the_gas_eV": {"r²SCAN+rVV10": -2.32, "rev-vdW-DF2": -1.95, "optB88-vdW": -2.33, "HSE06-D3(BJ)": -2.55, "ωB97M-V": -2.5, "spread": "0.60 eV (26%)"}, "vibrations": "calculated", "log10_prefactor_per_second_at_250_C": 12.3, "notes_on_the_results": {"doubts": ["On its path the molecule comes near its periodic image, so the values include that contact."]}}, "log10_rate_of_the_fastest_reaction_per_site_per_second": {"r²SCAN+rVV10": [4.1, 4.1, 4.0], "rev-vdW-DF2": [4.1, 4.1, 4.0], "optB88-vdW": [4.1, 4.1, 4.0], "HSE06-D3(BJ)": [4.1, 4.1, 4.0], "ωB97M-V": [4.1, 4.1, 4.0], "spread": [0.0, 0.0, 0.0]}, "other_reactions": [{"equation": "Hf(NEtMe)₄ → HfC₁₂H₃₂N₄(H)*, with what it took from the face in brackets", "doubts": ["Its top is the highest structure on the lowest way through all that DFT's search calculated, and may be no true saddle."], "r²SCAN+rVV10": {"top_eV": -2.16}}, {"equation": "Hf(NEtMe)₄ → Hf(NEtMe)₃* + NEtMe*", "notes_on_the_results": {"doubts": ["At 250 °C its product mostly falls back."]}}], "notes_on_the_results": {"doubts": ["The bound molecule comes within 2.6 Å of its periodic image, so its energy includes that contact.", "The face has rearranged under the bound molecule, in that 1 of its Hf–O bonds parted. The binding includes that, and no barrier to it was searched for."]}}}, "comparison": {"about": "These are calculated steps on ideal slabs, and no forecast of whether or where a film grows, even where the methods agree. A rule that we built on such steps called 22 of 50 published cases of selective deposition rightly (44%), where always saying “no selectivity” gets 25. What follows comes from the same states as the rates above. The precursor's uptake is how often an empty site gains it for at least a second. Where the bound molecule stays that long, every collision is assumed to count, less any that a calculated saddle before that state turns back. Otherwise it's the collisions times the chance of its likeliest reaction that leaves its central atom there. It has a range where a product can fall back or carry that atom off, or where the whole molecule, if it ignored its neighbours, would fill most sites but leaves within a second, as the further step that uses that state up takes a second or no time. Where r²SCAN+rVV10 has a by-product leave within that second, its calculated exit is the further step, and gives no range.", "log10_of_the_precursor's_uptake_on_Cu(111)_over_that_on_HfO₂": {"r²SCAN+rVV10": [0.0, 0.0, 0.0], "rev-vdW-DF2": [0.0, -0.4, -1.5], "optB88-vdW": [0.0, 0.0, -0.3], "spread": [0.0, 0.4, 1.5]}, "at_250_C": "By r²SCAN+rVV10, on Cu(111) the precursor is taken up by reacting (Hf(NEtMe)₄ → C₁₂H₃₁HfN₄* + H*, by C–H scission), at about 10^4 s⁻¹. On Cu(111) that holds only if the H that it loses doesn't return. On HfO₂ the precursor is taken up by reacting (O–H* + Hf(NEtMe)₄ → O–Hf(NEtMe)₃* + HNEtMe), at about 10^4 s⁻¹. Its calculated uptake is within tenfold on the two by all 3 methods. It's over 1 s⁻¹ on both by all 3 methods."}, "run_times": {"about": "Measured hours of all the calculations that this pair draws on, most of which other records share. A card is a GPU.", "programs": ["dft", "dft", "PET-MAD-S 1.6.0", "simple-dftd3 1.7"], "r²SCAN+rVV10": {"core_hours": 1372.99}, "rev-vdW-DF2": {"core_hours": 58.36}, "optB88-vdW": {"core_hours": 54.09}, "HSE06-D3(BJ)": {"core_hours": 4.26, "card_hours": 0.08}, "ωB97M-V": {"core_hours": 9.25, "card_hours": 0.18}, "searches, and other runs": {"core_hours": 233.09, "card_hours": 0.12}}}